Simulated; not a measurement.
{"material": "amorphous Zr₄₈Ti₂₁Ga₁₆Al₁₅ oxide", "family": "optical oxide films and glasses", "design": {"base": "Zr", "second": "Ga", "second_percent": 16, "third": "Ti", "third_percent": 21, "fourth": "Al", "fourth_percent": 15}, "nominal_atomic_percent": {"Al": 5.27, "Ga": 5.62, "O": 64.85, "Ti": 7.38, "Zr": 16.87}, "method": "One cell of this glass, which learned potentials quenched from the melt and DFT then relaxed. One cell's values scatter about the glass's. Springs kept the hot anions from pairing. So fast a quench leaves more disorder than a real glass has, and the composition may really crystallise or unmix. VASP then calculated the cells in r²SCAN+rVV10 at one k-point, without spin. A cell counts as relaxed if no force is over 0.15 eV/Å. A learned potential proposes how the ions follow a strain or a field, and directions in which it slides are pinned. That can leave one cell's modulus a fifth too high. The moduli are Voigt's averages, an upper bound. Neighbours are counted within 1.32 times the cation's usual distance to its three nearest anions, and their means are over the cations. The mean bond length averages each kind of bond's median. The formation energy is from the elements' crystals and molecules, whose runs had their own cutoff and k-meshes, with no correction. The electrons' responses are plain r²SCAN's. The spectrum is of independent electrons on a finer mesh, with the empty bands raised by HSE06's shift. Tauc's line is fitted where α is 30,000 to 200,000 per cm, and no gap is given where it ends well below the cells' lowest transitions. The index is at 633 nm, from ε∞ in a finite field, with that spectrum's dispersion.", "check_against_measurements": {"summary": "Against measurements on dense films and bulk glasses of oxides and oxynitrides, this method's mean error, and its root-mean-square error in a change, were: density 1% low and 5% (45 cases); Young's modulus 18% low and 21% (29 cases); index 1% high and 3% (34 cases); dielectric constant κ 3% low and 37% (76 cases); Tauc gap 13% low and 23% (31 cases, and 1 with no value). Over amorphous materials of all sorts, they were 1% high and 2% for 50 bond lengths, and 1% high and 13% for 53 coordination numbers. No formation energy or thermal conductivity was compared.", "properties": {"density": {"bar": "met", "least_change_taken_as_resolved": "12%"}, "Young's modulus": {"bar": "missed, with an error in a change of 21% (23% among films), against a bar of 11% and 64% for predicting no change", "least_change_taken_as_resolved": "26%"}, "refractive index": {"bar": "missed, with an error in a change of 4.1% among films, against a bar of 3.5% and 19% for predicting no change", "least_change_taken_as_resolved": "7%"}, "dielectric constant κ": {"bar": "missed, with an error in a change of 37% (45% among films), against a bar of 15% and 90% for predicting no change", "least_change_taken_as_resolved": "57%"}, "Tauc gap": {"bar": "missed, with an error in a change of 23%, against a bar of 9% and 39% for predicting no change", "least_change_taken_as_resolved": "26%"}, "mean bond length": {"bar": "missed, with an error in a change of 2.7% among films, against a bar of 2% and 22% for predicting no change", "least_change_taken_as_resolved": "4%"}, "mean coordination number": {"bar": "missed, with an error in a change of 13% (15% among films), against a bar of 10% and 69% for predicting no change", "least_change_taken_as_resolved": "17%"}}}, "known_limit": "In the comparison with measurements, five of nine films with much La or Zr had a calculated κ of 1.6 to 1.8 times the measured one, though two of LaLuO₃ had a third too little. So a rise in κ that comes from adding either may not be real.", "atoms_in_the_cell": {"Al": 5, "Ga": 5, "O": 65, "Ti": 8, "Zr": 17}, "density_g_per_cm3": 4.739, "youngs_modulus_gpa": 137.102, "mean_coordination": 5.657, "mean_bond_length_angstrom": 2.013, "formation_energy_ev_per_atom": -3.31, "static_dielectric_constant": 19.473, "refractive_index": 2.116, "tauc_gap_ev": 4.388, "bulk_modulus_gpa": 114.774, "shear_modulus_gpa": 52.694, "electronic_dielectric_constant": 4.311, "hse06_gap_between_levels_at_gamma_ev": 4.377, "failures": [], "structure_from_the_learned_potential": {"cubic_cell_side_angstrom": 10.677, "positions_angstrom": {"Al": [[7.671, 3.646, 1.414], [9.889, 0.876, 7.528], [1.995, 9.945, 8.439], [7.965, 5.679, 6.772], [3.482, 9.687, 0.576]], "Ga": [[0.709, 6.053, 1.569], [5.168, 0.448, 8.845], [7.974, 9.686, 9.941], [3.724, 4.289, 3.705], [7.776, 2.301, 9.358]], "O": [[3.447, 0.505, 8.061], [8.759, 10.241, 7.922], [0.202, 4.076, 6.176], [4.439, 4.461, 5.398], [9.572, 1.448, 5.835], [4.446, 0.625, 4.712], [2.211, 1.94, 5.666], [6.07, 0.237, 2.689], [3.788, 8.146, 10.107], [0.931, 0.574, 7.791], [6.268, 9.598, 8.851], [0.616, 1.273, 3.32], [3.606, 2.609, 3.008], [1.109, 9.062, 2.133], [3.878, 3.065, 7.621], [3.333, 7.35, 5.245], [0.633, 5.954, 8.235], [6.206, 1.975, 8.432], [2.389, 9.706, 4.675], [3.156, 8.774, 7.558], [8.276, 7.469, 6.469], [8.122, 3.804, 6.841], [8.016, 7.808, 9.491], [4.167, 8.563, 1.844], [8.784, 5.692, 8.453], [7.956, 5.404, 1.413], [7.227, 4.059, 3.275], [1.323, 3.226, 8.609], [3.103, 0.276, 1.945], [10.558, 6.501, 3.213], [8.828, 5.458, 5.118], [9.444, 2.281, 8.548], [6.075, 6.94, 1.284], [7.968, 9.854, 5.053], [2.318, 6.736, 2.2], [0.778, 4.209, 1.375], [7.303, 9.59, 1.053], [9.904, 9.396, 10.259], [5.598, 9.069, 4.384], [5.457, 6.217, 9.628], [9.389, 10.642, 2.133], [1.972, 4.731, 4.033], [0.8, 8.538, 8.113], [10.439, 6.621, 0.166], [7.693, 7.513, 3.134], [5.875, 10.567, 6.474], [3.637, 6.229, 7.671], [6.208, 5.388, 7.01], [5.496, 7.924, 6.896], [2.711, 5.396, 10.606], [10.071, 3.623, 3.673], [10.425, 8.991, 4.435], [0.701, 6.818, 5.465], [4.726, 0.171, 10.647], [4.754, 5.192, 2.433], [5.957, 6.394, 4.479], [9.016, 2.52, 1.475], [7.964, 0.839, 10.436], [8.011, 1.391, 3.696], [0.881, 1.783, 0.66], [3.774, 2.77, 0.029], [6.493, 2.322, 1.369], [2.02, 10.002, 10.231], [7.557, 3.914, 10.207], [6.464, 2.309, 5.389]], "Ti": [[0.344, 5.01, 4.582], [4.843, 6.247, 5.849], [0.011, 2.654, 2.083], [6.355, 0.498, 4.654], [2.411, 2.023, 7.406], [4.607, 7.507, 8.575], [7.712, 0.736, 1.675], [6.608, 5.775, 2.854]], "Zr": [[7.341, 6.018, 10.247], [10.207, 4.151, 7.953], [4.581, 1.667, 1.413], [0.425, 10.359, 0.851], [2.613, 0.969, 3.891], [2.042, 3.55, 10.472], [10.079, 7.474, 9.181], [6.1, 8.77, 2.442], [8.395, 3.204, 4.873], [4.187, 9.423, 5.738], [1.599, 7.992, 3.751], [1.866, 7.098, 7.094], [7.295, 9.214, 6.998], [9.07, 7.475, 4.523], [5.667, 3.383, 6.901], [9.658, 0.186, 4.213], [3.984, 6.593, 0.928]]}}, "structure_relaxed_by_dft": {"cubic_cell_side_angstrom": 10.66, "positions_angstrom": {"Al": [[7.664, 3.64, 1.426], [9.866, 0.87, 7.521], [1.986, 9.929, 8.415], [7.952, 5.666, 6.773], [3.482, 9.66, 0.571]], "Ga": [[0.695, 6.06, 1.56], [5.156, 0.443, 8.802], [7.955, 9.661, 9.931], [3.729, 4.276, 3.686], [7.754, 2.301, 9.344]], "O": [[3.433, 0.497, 8.011], [8.738, 10.222, 7.923], [0.168, 4.063, 6.159], [4.444, 4.456, 5.382], [9.551, 1.447, 5.834], [4.433, 0.658, 4.727], [2.18, 1.948, 5.641], [6.059, 0.231, 2.696], [3.785, 8.129, 10.1], [0.924, 0.568, 7.764], [6.234, 9.556, 8.837], [0.61, 1.272, 3.307], [3.577, 2.601, 2.973], [1.12, 9.034, 2.12], [3.851, 3.065, 7.599], [3.314, 7.342, 5.24], [0.636, 5.941, 8.232], [6.184, 1.98, 8.408], [2.394, 9.699, 4.662], [3.155, 8.757, 7.563], [8.281, 7.447, 6.48], [8.101, 3.794, 6.855], [7.994, 7.803, 9.439], [4.168, 8.538, 1.846], [8.769, 5.677, 8.45], [7.97, 5.391, 1.427], [7.226, 4.042, 3.276], [1.315, 3.22, 8.588], [3.1, 0.264, 1.935], [10.537, 6.48, 3.214], [8.788, 5.442, 5.114], [9.434, 2.266, 8.552], [6.09, 6.919, 1.286], [7.957, 9.829, 5.058], [2.322, 6.715, 2.201], [0.792, 4.207, 1.371], [7.291, 9.572, 1.064], [9.896, 9.376, 10.244], [5.577, 9.085, 4.391], [5.467, 6.213, 9.609], [9.381, 10.624, 2.132], [1.979, 4.723, 4.031], [0.791, 8.529, 8.076], [10.366, 6.592, 0.164], [7.7, 7.499, 3.147], [5.866, 10.559, 6.49], [3.644, 6.22, 7.657], [6.195, 5.398, 6.984], [5.488, 7.913, 6.871], [2.708, 5.404, 10.578], [10.048, 3.622, 3.655], [10.429, 8.98, 4.421], [0.683, 6.803, 5.46], [4.717, 0.168, 10.614], [4.762, 5.16, 2.403], [5.902, 6.427, 4.427], [9.005, 2.509, 1.456], [7.932, 0.831, 10.415], [7.995, 1.388, 3.691], [0.898, 1.787, 0.657], [3.784, 2.767, 0.009], [6.489, 2.315, 1.373], [2.021, 9.982, 10.205], [7.527, 3.914, 10.199], [6.465, 2.303, 5.402]], "Ti": [[0.346, 4.994, 4.569], [4.832, 6.256, 5.833], [0.017, 2.657, 2.072], [6.333, 0.506, 4.655], [2.392, 2.023, 7.38], [4.611, 7.504, 8.572], [7.704, 0.738, 1.683], [6.622, 5.767, 2.849]], "Zr": [[7.348, 6.01, 10.24], [10.181, 4.138, 7.95], [4.583, 1.656, 1.395], [0.439, 10.34, 0.853], [2.602, 0.968, 3.873], [2.051, 3.552, 10.444], [10.058, 7.47, 9.156], [6.099, 8.744, 2.459], [8.392, 3.197, 4.881], [4.173, 9.432, 5.753], [1.617, 7.976, 3.756], [1.866, 7.074, 7.092], [7.284, 9.183, 6.998], [9.076, 7.466, 4.539], [5.653, 3.392, 6.897], [9.643, 0.18, 4.207], [3.988, 6.575, 0.931]]}}, "run_times": ["melt and quench on the learned potential PET-MAD-S 1.6 (with VASP's single points, to correct its pressure), 6 runs (97 to 102 atoms): 3,524 to 3,855 s each on 4 vCPUs (Intel Xeon).", "r²SCAN+rVV10 relaxation in VASP, 6 runs (97 to 102 atoms): 532 to 3,215 s each on 16 vCPUs (AMD EPYC, Intel Xeon).", "r²SCAN response to a field in VASP, 4 runs (97 to 102 atoms): 1,724 to 2,338 s each on 16 vCPUs (AMD EPYC).", "r²SCAN+rVV10 force constants in VASP, 4 runs (97 to 102 atoms): 930 to 1,787 s each on 16 vCPUs (AMD EPYC, Intel Xeon).", "r²SCAN+rVV10 elastic constants in VASP, 6 runs (97 to 102 atoms): 1,535 to 2,420 s each on 16 vCPUs (AMD EPYC, Intel Xeon).", "HSE06 levels in VASP, 4 runs (97 to 102 atoms): 256 to 331 s each on 16 vCPUs (AMD EPYC, Intel Xeon).", "r²SCAN optical spectrum in VASP, 4 runs (97 to 102 atoms): 785 to 1,110 s each on 16 vCPUs (AMD EPYC)."]}